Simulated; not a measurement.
{"formula": "ScOF", "space_group": "Pmmn", "property": "electric field gradients and quadrupole couplings", "method": {"name": "r²SCAN+rVV10", "program": "dft", "known_error": "In our tests on 74 crystals, 83 quadrupole couplings of various elements lay typically 10% from the measured ones, and within 25% four times in five, though small ones can be far off."}, "notes": ["The gradients are for atoms at rest. Vzz is the tensor's principal value of largest size. A coupling is the size of eQVzz/h, for the isotope's tabulated quadrupole moment Q (Stone, IAEA, INDC(NDS)-0833, 2021).", "The remaining notes are on the crystal's structure and ground state.", "The gap in r²SCAN+rVV10 is typically 20 to 30% too narrow, by our tests."], "caution": "Some of these results are doubtful; see the notes after them.", "structure": {"origin_choice": 2, "cell": {"a": 3.333, "b": 3.858, "c": 5.356}, "sites": [["Sc", "2a", 0.25, 0.25, 0.191], ["O", "2b", 0.25, 0.75, 0.0605], ["F", "2b", 0.25, 0.75, 0.5701]], "relaxed_in": "r²SCAN+rVV10", "starting_structure": "a calculated one from the Open Quantum Materials Database"}, "values": {"sites": {"Sc": {"Vzz_1e21_V_per_m2": 3.06, "asymmetry": 0.3, "Vzz_axis": "along c", "isotope": "45Sc", "quadrupole_coupling_size_MHz": 16.3, "highest_NQR_line_MHz": 3.46}, "O": {"Vzz_1e21_V_per_m2": 0.82, "asymmetry": 0.89, "isotope": "17O", "quadrupole_coupling_size_MHz": 0.51, "highest_NQR_line_MHz": 0.137}, "F": {"Vzz_1e21_V_per_m2": 1.71, "asymmetry": 0.96}}}, "ground_state": {"method": "r²SCAN+rVV10", "program": "dft", "energy_above_hull_meV_per_atom": 63, "magnetic_order": "none"}, "notes_on_the_results": {"notes": ["Where the asymmetry is near 1, Vzz's sign and axis say little.", "The remaining notes are on the crystal's structure and ground state.", "The crystal lies 63 meV per atom above another structure of this formula, one from the Materials Project in space group P2_1/c."]}, "run_times": {"this_property": ["r²SCAN+rVV10 single point with electric field gradients (6 atoms, 560 k-points): 12 s on 4 vCPUs (Intel Xeon)."]}}